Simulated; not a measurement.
{"formula": "Ba3YB9O18", "space_group": "P6_3/m", "property": "electronic permittivity and Born charges", "method": {"name": "HSE06 perturbation theory, with the ions held, on the structure from r²SCAN", "program": "dft", "known_error": "In our tests of HSE06 on 19 crystals without moments, the electronic permittivity was typically 2% from the measured one, and at worst 35% too low."}, "notes": ["The indices and the reflectance, at normal incidence, hold well below the gap and above the vibrations, and the polarisability is by Clausius and Mossotti's relation. A single permittivity is a mean over directions, and the single index and the reflectance follow from the mean electronic permittivity. The principal indices are listed lowest first, and the birefringence is their spread.", "Tensors have x along a and y in the plane of a and b, and a Born tensor is that of the atom at its site's listed position, with a row for each direction of the field. An element's sites are numbered in the structure's order.", "The remaining notes are on the crystal's structure and ground state.", "The gap in r²SCAN is typically 20 to 30% too narrow, by our tests."], "caution": "Some of these results are doubtful; see the notes after them.", "values": {"electronic_permittivity": 2.75, "refractive_index": 1.66, "principal_refractive_indices": [1.583, 1.695, 1.695], "birefringence": 0.113, "reflectance_below_the_gap": 0.061, "electronic_polarisability_Å3_per_formula_unit": 33.4, "electronic_permittivity_tensor": [[2.87, 0, 0], [0, 2.87, 0], [0, 0, 2.5]], "born_charges_e": [{"site": "Ba1", "mean": 2.71, "tensor": [[2.94, -0.01, 0], [0.01, 2.94, 0], [0, 0, 2.25]]}, {"site": "Ba2", "mean": 2.71, "tensor": [[2.78, 0.03, 0], [-0.03, 2.78, 0], [0, 0, 2.57]]}, {"site": "Y", "mean": 3.88, "tensor": [[3.88, 0.36, 0], [-0.36, 3.88, 0], [0, 0, 3.87]]}, {"site": "B1", "mean": 2.13, "tensor": [[2.36, 0.3, 0], [0.39, 3.0, 0], [0, 0, 1.04]]}, {"site": "B2", "mean": 2.14, "tensor": [[2.41, 0.21, 0.01], [0.35, 3.06, 0.05], [0.08, 0.21, 0.95]]}, {"site": "O1", "mean": -1.83, "tensor": [[-2.42, -0.27, 0], [-0.26, -1.69, 0], [0, 0, -1.38]]}, {"site": "O2", "mean": -1.65, "tensor": [[-1.41, 0.17, 0], [0.11, -2.63, 0], [0, 0, -0.91]]}, {"site": "O3", "mean": -1.85, "tensor": [[-1.55, -0.14, 0.19], [-0.09, -2.63, -0.37], [0.19, -0.42, -1.38]]}, {"site": "O4", "mean": -1.61, "tensor": [[-1.43, 0.24, -0.01], [0.16, -2.6, 0.03], [0, 0.03, -0.81]]}]}, "structure": {"cell": {"a": 7.215, "c": 16.859}, "sites": [["Ba", "2a", 0, 0, 0.25], ["Ba", "4f", "1/3", "2/3", 0.1303], ["Y", "2b", 0, 0, 0], ["B", "6h", 0.4951, 0.1165, 0.25], ["B", "12i", 0.1647, 0.4495, 0.5824], ["O", "6h", 0.0814, 0.4143, 0.25], ["O", "6h", 0.458, 0.2905, 0.25], ["O", "12i", 0.0042, 0.2495, 0.5828], ["O", "12i", 0.1234, 0.62, 0.5816]], "relaxed_in": "r²SCAN", "starting_structure": "a measured one from the Crystallography Open Database"}, "ground_state": {"method": "r²SCAN", "program": "dft", "energy_above_hull_meV_per_atom": 8, "magnetic_order": "none"}, "notes_on_the_results": {"notes": ["The structure's stability wasn't tested in HSE06. In r²SCAN a vibration at Γ is imaginary, at 38i cm⁻¹."]}, "run_times": {"this_property": ["HSE06 single point (62 atoms, 4 k-points): 20 s on 16 vCPUs (AMD EPYC).", "HSE06 DFPT permittivity and Born charges with their ground state (62 atoms, 4 k-points, further k-points of its own for the field's response): 55 s on 32 vCPUs (AMD EPYC).", "Together these used 35 vCPU-minutes."]}}